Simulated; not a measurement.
{"formula": "V5Te8", "space_group": "C2/m", "property": "magnetic ground state among collinear orders", "method": {"name": "r²SCAN+rVV10", "program": "dft", "known_error": "On metals of V to Ni other than oxides and halides in our tests, it told rightly whether a magnet has a net moment or is an antiferromagnet in 82 of 96, made strong magnets' net moments 14% too large on average, and gave moments to 13 of 22 that have no magnetic order. Its competing phases and elements may have used one too. Put on one zero, their energies agreed within 0.13 meV per atom in nine of ten, but about one magnetic run in fifty ended in another state."}, "notes": ["The moments are spins alone, and a site's is that within a sphere whose radius is about 0.4 of its atom's shortest bond.", "A label such as V1 counts that element's sites, in the structure's order.", "The values with spin–orbit coupling rest on a further run, with no atom moved and the spins started along c. All the others leave it out.", "The polarisation is averaged over about 0.1 eV.", "Moments that are too large can reverse the polarisation's sign, as they do in iron.", "In our tests, without rVV10, r²SCAN made most magnetic metals' net moments too large, a few by over half. A weak moment can be several times too large, and even a large one may not be real.", "r²SCAN's large moments on V made several metals' volumes over 5% too large in our tests."], "caution": "Some of these results are doubtful; see the notes after them.", "values": {"magnetic_order": "ferromagnetic", "kind_of_order_is_decided_in_this_method": true, "net_moment_μB_per_formula_unit": 9.18, "magnetisation_T": 0.33, "site_moments_μB": {"V1": 1.97, "V2": 1.91, "V3": 1.93, "Te1": -0.17, "Te2": -0.17, "Te3": -0.16}, "spin_polarisation_at_fermi_level_percent": 80, "with_spin_orbit": {"sizes_of_spin_moments_μB": {"V": 1.95, "Te": 0.16}, "net_spin_moment_μB_per_formula_unit": 9.39}, "without_it_on_the_same_k_points": {"sizes_of_spin_moments_μB": {"V": 1.93, "Te": 0.16}, "net_spin_moment_μB_per_formula_unit": 9.22}, "list_of_orders": [{"order": "parallel spins", "energy_meV_per_magnetic_atom": 0}, {"order": "spins opposed in half of the V1–V3 pairs at 3.27 Å, none of the V2–V2 pairs at 3.38 Å and none of the V3–V3 pairs at 3.99 Å", "energy_meV_per_magnetic_atom": 18.4}, {"order": "spins opposed in none of the V1–V3 pairs at 3.27 Å, none of the V2–V2 pairs at 3.38 Å and half of the V3–V3 pairs at 3.99 Å", "energy_meV_per_magnetic_atom": 32}, {"order": "spins opposed in all of the V1–V3 pairs at 3.27 Å, none of the V2–V2 pairs at 3.38 Å and none of the V3–V3 pairs at 3.99 Å", "energy_meV_per_magnetic_atom": 41}]}, "structure": {"cell": {"a": 12.463, "b": 7.867, "c": 8.974, "beta": 132.85}, "sites": [["V", "2a", 0, 0, 0], ["V", "4h", 0, 0.2853, 0.5], ["V", "4i", 0.2846, 0, 0.0478], ["Te", "4i", 0.0138, 0, 0.3199], ["Te", "4i", 0.4281, 0, 0.6533], ["Te", "8j", 0.2074, 0.2518, 0.1662]], "relaxed_in": "r²SCAN+rVV10", "starting_structure": "a calculated one from the Materials Project"}, "ground_state": {"method": "r²SCAN+rVV10", "program": "dft", "energy_above_hull_meV_per_atom": 17}, "notes_on_the_results": {"notes": ["By their coarse meshes of k-points, the list's energies can be several meV off.", "Learned potentials relaxed some other structures of this formula and put them higher, and DFT didn't calculate them, so one may still be lower.", "This is the lowest state found from 23 collinear starts. The list's distances and energies, per V, are from rougher runs with fewer k-points, on the structure relaxed from parallel spins. With the two compared states relaxed and with the full k-points, the best other state lies 15.7 meV per V higher. The list leaves out further states, from +60 up."]}}